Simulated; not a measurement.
{"material": "amorphous BeGeO₃ on GaN", "family": "amorphous insulators on GaN and silicon carbide", "design": {"channel": "GaN", "host": "Be", "guest": "Ge", "share": 0.5, "nitrogen": 0}, "what": "one periodic stack of amorphous BeGeO₃ and GaN(0001), with two interfaces", "formula": "Be27Ga120Ge27H18N120O90", "method": "Quenched from the melt with the learned potential PET-MAD, and partly relaxed in r²SCAN with the channel's inner planes held. The barriers use this stack's line-up, HSE06 edges for the channel, and dielectric-dependent PBE0 edges for the vibrating glass. The channel is two mirrored halves, whose backs are capped with hydrogen and face each other across a gap.", "check_against_measurements": {"summary": "Barriers for holes were compared with 18 photoemission values from three groups, mostly of simple oxides on GaN. A change of insulator within one group's values was 0.63 eV off, against 1.03 eV for predicting no change, but among the metal oxides alone it was hardly better than predicting no change. Barriers for electrons failed the same check (1.6 eV off, no better than no change), and oxynitrides, the interface's own dipole and the other properties are unchecked.", "properties": {"barrier for holes": {"bar": "missed, with an error in a change of 0.63 eV, where 0.5 was allowed and predicting no change gives 1.03", "least_change_taken_as_resolved": "0.65 eV"}}, "failed": {"barrier for electrons": "an error in a change of 1.63 eV, against a bar of 0.50 and 1.60 for predicting no change"}}, "known_limit": "Against 12 measured cases on GaN and SiC, ten of this method's conduction edges were within about 0.8 eV, as often high as low. MgO's was about 3 eV too low, and that of an oxide of Al and Ti 1.5 eV too high. So a change in the barrier for electrons between insulators was no better than predicting none.", "caveats": ["By our own rule, a cell is partly crystallised if its cations' strongest Bragg peak is over half a perfect crystal's. Glassy ones have 0.15 to 0.4 of it, and some lie between.", "The hybrid's gaps of these glasses can miss those of real films by about 2 eV either way. Silica's is 9.9 eV against a measured 8.9 (Afanas'ev and Stesmans, 2000), and MgO's barriers on GaN are 2.3 eV for holes and 0.1 for electrons, against a measured 1.2 and 2.8 (Supardan and colleagues, 2019)."], "quench_ps": 15.0, "partly_crystallised": false, "strongest_bragg_peak_of_the_cations": 0.186, "barriers_ev": {"electrons": 1.479, "holes": 2.205}, "r2scan_gap_at_one_k_point_ev": 1.628, "largest_force_left_ev_angstrom": 0.09, "structure_from_learned_potential": {"lattice_angstrom": [[9.567, 5.524, 0.0], [-9.567, 5.524, 0.0], [0.0, 0.0, 45.974]], "sites_fractional": [["Ga", 0.0025, 0.4995, 0.6082], ["Ga", 0.1704, 0.8307, 0.6093], ["Ga", 0.0031, 0.9971, 0.6098], ["Ga", 0.1672, 0.3357, 0.6095], ["Ga", 0.3392, 0.6695, 0.6123], ["Ga", 0.3328, 0.1603, 0.61], ["Ga", 0.4903, 0.4819, 0.6135], ["Ga", 0.6736, 0.8338, 0.6133], ["Ga", 0.5111, 0.003, 0.6144], ["Ga", 0.6628, 0.3294, 0.6102], ["Ga", 0.8335, 0.6637, 0.6102], ["Ga", 0.8385, 0.1736, 0.61], ["N", 0.1719, 0.6662, 0.5961], ["N", 0.3398, 0.9945, 0.597], ["N", 0.1678, 0.1663, 0.5968], ["N", 0.3378, 0.503, 0.5973], ["N", 0.5085, 0.8359, 0.5983], ["N", 0.4983, 0.3268, 0.5954], ["N", 0.6615, 0.6583, 0.5991], ["N", 0.8377, 0.003, 0.5977], ["N", 0.6697, 0.1671, 0.5961], ["N", 0.8317, 0.4959, 0.5965], ["N", 0.0015, 0.8301, 0.5955], ["N", 0.0028, 0.335, 0.5946], ["Ga", 0.1682, 0.667, 0.5538], ["Ga", 0.3353, 0.9993, 0.5545], ["Ga", 0.167, 0.1667, 0.5541], ["Ga", 0.3348, 0.5013, 0.5546], ["Ga", 0.5016, 0.8345, 0.5554], ["Ga", 0.5, 0.3331, 0.5537], ["Ga", 0.6649, 0.665, 0.5554], ["Ga", 0.8334, 0.0002, 0.5546], ["Ga", 0.6663, 0.1662, 0.5542], ["Ga", 0.8325, 0.499, 0.5539], ["Ga", 0.0002, 0.8327, 0.5535], ["Ga", 0.0001, 0.3332, 0.5531], ["N", 0.0, 0.5, 0.5399], ["N", 0.1667, 0.8333, 0.5399], ["N", 0.0, 0.0, 0.5399], ["N", 0.1667, 0.3333, 0.5399], ["N", 0.3333, 0.6667, 0.5399], ["N", 0.3333, 0.1667, 0.5399], ["N", 0.5, 0.5, 0.5399], ["N", 0.6667, 0.8333, 0.5399], ["N", 0.5, 0.0, 0.5399], ["N", 0.6667, 0.3333, 0.5399], ["N", 0.8333, 0.6667, 0.5399], ["N", 0.8333, 0.1667, 0.5399], ["Ga", 0.0, 0.5, 0.4973], ["Ga", 0.1667, 0.8333, 0.4973], ["Ga", 0.0, 0.0, 0.4973], ["Ga", 0.1667, 0.3333, 0.4973], ["Ga", 0.3333, 0.6667, 0.4973], ["Ga", 0.3333, 0.1667, 0.4973], ["Ga", 0.5, 0.5, 0.4973], ["Ga", 0.6667, 0.8333, 0.4973], ["Ga", 0.5, 0.0, 0.4973], ["Ga", 0.6667, 0.3333, 0.4973], ["Ga", 0.8333, 0.6667, 0.4973], ["Ga", 0.8333, 0.1667, 0.4973], ["N", 0.1667, 0.6667, 0.4834], ["N", 0.3333, 1.0, 0.4834], ["N", 0.1667, 0.1667, 0.4834], ["N", 0.3333, 0.5, 0.4834], ["N", 0.5, 0.8333, 0.4834], ["N", 0.5, 0.3333, 0.4834], ["N", 0.6667, 0.6667, 0.4834], ["N", 0.8333, 1.0, 0.4834], ["N", 0.6667, 0.1667, 0.4834], ["N", 0.8333, 0.5, 0.4834], ["N", 0.0, 0.8333, 0.4834], ["N", 1.0, 0.3333, 0.4834], ["Ga", 0.1667, 0.6667, 0.4408], ["Ga", 0.3333, 1.0, 0.4408], ["Ga", 0.1667, 0.1667, 0.4408], ["Ga", 0.3333, 0.5, 0.4408], ["Ga", 0.5, 0.8333, 0.4408], ["Ga", 0.5, 0.3333, 0.4408], ["Ga", 0.6667, 0.6667, 0.4408], ["Ga", 0.8333, 1.0, 0.4408], ["Ga", 0.6667, 0.1667, 0.4408], ["Ga", 0.8333, 0.5, 0.4408], ["Ga", 0.0, 0.8333, 0.4408], ["Ga", 1.0, 0.3333, 0.4408], ["N", 0.0, 0.5, 0.4269], ["N", 0.1667, 0.8333, 0.4269], ["N", 0.0, 0.0, 0.4269], ["N", 0.1667, 0.3333, 0.4269], ["N", 0.3333, 0.6667, 0.4269], ["N", 0.3333, 0.1667, 0.4269], ["N", 0.5, 0.5, 0.4269], ["N", 0.6667, 0.8333, 0.4269], ["N", 0.5, 0.0, 0.4269], ["N", 0.6667, 0.3333, 0.4269], ["N", 0.8333, 0.6667, 0.4269], ["N", 0.8333, 0.1667, 0.4269], ["Ga", 0.0, 0.5, 0.3843], ["Ga", 0.1667, 0.8333, 0.3843], ["Ga", 0.0, 0.0, 0.3843], ["Ga", 0.1667, 0.3333, 0.3843], ["Ga", 0.3333, 0.6667, 0.3843], ["Ga", 0.3333, 0.1667, 0.3843], ["Ga", 0.5, 0.5, 0.3843], ["Ga", 0.6667, 0.8333, 0.3843], ["Ga", 0.5, 0.0, 0.3843], ["Ga", 0.6667, 0.3333, 0.3843], ["Ga", 0.8333, 0.6667, 0.3843], ["Ga", 0.8333, 0.1667, 0.3843], ["N", 0.1667, 0.6667, 0.3704], ["N", 0.3333, 1.0, 0.3704], ["N", 0.1667, 0.1667, 0.3704], ["N", 0.3333, 0.5, 0.3704], ["N", 0.5, 0.8333, 0.3704], ["N", 0.5, 0.3333, 0.3704], ["N", 0.6667, 0.6667, 0.3704], ["N", 0.8333, 1.0, 0.3704], ["N", 0.6667, 0.1667, 0.3704], ["N", 0.8333, 0.5, 0.3704], ["N", 0.0, 0.8333, 0.3704], ["N", 1.0, 0.3333, 0.3704], ["H", 0.3333, 1.0, 0.3482], ["H", 0.1667, 0.1667, 0.3482], ["H", 0.3333, 0.5, 0.3482], ["H", 0.5, 0.8333, 0.3482], ["H", 0.6667, 0.6667, 0.3482], ["H", 0.6667, 0.1667, 0.3482], ["H", 0.8333, 0.5, 0.3482], ["H", 0.0, 0.8333, 0.3482], ["H", 1.0, 0.3333, 0.3482], ["Ga", 0.9894, 0.5006, 0.9991], ["Ga", 0.1642, 0.8371, 0.9976], ["Ga", 0.9903, 0.9984, 0.9982], ["Ga", 0.1695, 0.336, 0.0001], ["Ga", 0.3314, 0.6672, 0.0033], ["Ga", 0.3231, 0.1634, 0.0001], ["Ga", 0.5004, 0.5041, 0.9984], ["Ga", 0.6649, 0.8393, 0.0025], ["Ga", 0.496, 0.0017, 0.0014], ["Ga", 0.6591, 0.3277, 0.0019], ["Ga", 0.8322, 0.6699, 0.9987], ["Ga", 0.8317, 0.1658, 0.0036], ["N", 0.1601, 0.6664, 0.0121], ["N", 0.3278, 0.0002, 0.0139], ["N", 0.1559, 0.1649, 0.0138], ["N", 0.3344, 0.5009, 0.0146], ["N", 0.4961, 0.8346, 0.0158], ["N", 0.4928, 0.3334, 0.0127], ["N", 0.6653, 0.6694, 0.0129], ["N", 0.831, 0.0013, 0.0161], ["N", 0.6635, 0.1637, 0.016], ["N", 0.8253, 0.5009, 0.0141], ["N", 0.9979, 0.8357, 0.013], ["N", 0.0018, 0.3394, 0.0129], ["Ga", 0.1651, 0.6671, 0.0559], ["Ga", 0.3321, 0.9996, 0.0563], ["Ga", 0.1644, 0.1658, 0.0562], ["Ga", 0.334, 0.4997, 0.0568], ["Ga", 0.5001, 0.8341, 0.0575], ["Ga", 0.4985, 0.3334, 0.056], ["Ga", 0.6668, 0.6666, 0.056], ["Ga", 0.834, 0.0, 0.0575], ["Ga", 0.6659, 0.1657, 0.0576], ["Ga", 0.8325, 0.5007, 0.0564], ["Ga", 1.0, 0.8341, 0.0556], ["Ga", 0.0013, 0.3351, 0.0562], ["N", 0.0, 0.5, 0.0704], ["N", 0.1667, 0.8333, 0.0704], ["N", 0.0, 0.0, 0.0704], ["N", 0.1667, 0.3333, 0.0704], ["N", 0.3333, 0.6667, 0.0704], ["N", 0.3333, 0.1667, 0.0704], ["N", 0.5, 0.5, 0.0704], ["N", 0.6667, 0.8333, 0.0704], ["N", 0.5, 0.0, 0.0704], ["N", 0.6667, 0.3333, 0.0704], ["N", 0.8333, 0.6667, 0.0704], ["N", 0.8333, 0.1667, 0.0704], ["Ga", 0.0, 0.5, 0.113], ["Ga", 0.1667, 0.8333, 0.113], ["Ga", 0.0, 0.0, 0.113], ["Ga", 0.1667, 0.3333, 0.113], ["Ga", 0.3333, 0.6667, 0.113], ["Ga", 0.3333, 0.1667, 0.113], ["Ga", 0.5, 0.5, 0.113], ["Ga", 0.6667, 0.8333, 0.113], ["Ga", 0.5, 0.0, 0.113], ["Ga", 0.6667, 0.3333, 0.113], ["Ga", 0.8333, 0.6667, 0.113], ["Ga", 0.8333, 0.1667, 0.113], ["N", 0.1667, 0.6667, 0.1269], ["N", 0.3333, 1.0, 0.1269], ["N", 0.1667, 0.1667, 0.1269], ["N", 0.3333, 0.5, 0.1269], ["N", 0.5, 0.8333, 0.1269], ["N", 0.5, 0.3333, 0.1269], ["N", 0.6667, 0.6667, 0.1269], ["N", 0.8333, 1.0, 0.1269], ["N", 0.6667, 0.1667, 0.1269], ["N", 0.8333, 0.5, 0.1269], ["N", 0.0, 0.8333, 0.1269], ["N", 1.0, 0.3333, 0.1269], ["Ga", 0.1667, 0.6667, 0.1695], ["Ga", 0.3333, 1.0, 0.1695], ["Ga", 0.1667, 0.1667, 0.1695], ["Ga", 0.3333, 0.5, 0.1695], ["Ga", 0.5, 0.8333, 0.1695], ["Ga", 0.5, 0.3333, 0.1695], ["Ga", 0.6667, 0.6667, 0.1695], ["Ga", 0.8333, 1.0, 0.1695], ["Ga", 0.6667, 0.1667, 0.1695], ["Ga", 0.8333, 0.5, 0.1695], ["Ga", 0.0, 0.8333, 0.1695], ["Ga", 1.0, 0.3333, 0.1695], ["N", 0.0, 0.5, 0.1834], ["N", 0.1667, 0.8333, 0.1834], ["N", 0.0, 0.0, 0.1834], ["N", 0.1667, 0.3333, 0.1834], ["N", 0.3333, 0.6667, 0.1834], ["N", 0.3333, 0.1667, 0.1834], ["N", 0.5, 0.5, 0.1834], ["N", 0.6667, 0.8333, 0.1834], ["N", 0.5, 0.0, 0.1834], ["N", 0.6667, 0.3333, 0.1834], ["N", 0.8333, 0.6667, 0.1834], ["N", 0.8333, 0.1667, 0.1834], ["Ga", 0.0, 0.5, 0.226], ["Ga", 0.1667, 0.8333, 0.226], ["Ga", 0.0, 0.0, 0.226], ["Ga", 0.1667, 0.3333, 0.226], ["Ga", 0.3333, 0.6667, 0.226], ["Ga", 0.3333, 0.1667, 0.226], ["Ga", 0.5, 0.5, 0.226], ["Ga", 0.6667, 0.8333, 0.226], ["Ga", 0.5, 0.0, 0.226], ["Ga", 0.6667, 0.3333, 0.226], ["Ga", 0.8333, 0.6667, 0.226], ["Ga", 0.8333, 0.1667, 0.226], ["N", 0.1667, 0.6667, 0.2399], ["N", 0.3333, 1.0, 0.2399], ["N", 0.1667, 0.1667, 0.2399], ["N", 0.3333, 0.5, 0.2399], ["N", 0.5, 0.8333, 0.2399], ["N", 0.5, 0.3333, 0.2399], ["N", 0.6667, 0.6667, 0.2399], ["N", 0.8333, 1.0, 0.2399], ["N", 0.6667, 0.1667, 0.2399], ["N", 0.8333, 0.5, 0.2399], ["N", 0.0, 0.8333, 0.2399], ["N", 1.0, 0.3333, 0.2399], ["H", 0.3333, 1.0, 0.2621], ["H", 0.1667, 0.1667, 0.2621], ["H", 0.3333, 0.5, 0.2621], ["H", 0.5, 0.8333, 0.2621], ["H", 0.6667, 0.6667, 0.2621], ["H", 0.6667, 0.1667, 0.2621], ["H", 0.8333, 0.5, 0.2621], ["H", 0.0, 0.8333, 0.2621], ["H", 1.0, 0.3333, 0.2621], ["Be", 0.8526, 0.8235, 0.9456], ["O", 0.6994, 0.5066, 0.8065], ["O", 0.6796, 0.4672, 0.7084], ["Ge", 0.9305, 0.8816, 0.8857], ["O", 0.9839, 0.2279, 0.7714], ["O", 0.497, 0.7903, 0.8116], ["O", 0.2435, 0.7556, 0.8109], ["Ge", 0.1045, 0.1631, 0.7725], ["Be", 0.3368, 0.5248, 0.9467], ["Ge", 0.1259, 0.7878, 0.9223], ["O", 0.1218, 0.1675, 0.914], ["Ge", 0.6603, 0.842, 0.7948], ["O", 0.4246, 0.4078, 0.7358], ["Be", 0.1663, 0.8905, 0.8633], ["O", 0.118, 0.0856, 0.7417], ["O", 0.6451, 0.4331, 0.8672], ["O", 0.8318, 0.6788, 0.9577], ["Be", 0.5091, 0.8226, 0.8468], ["Be", 0.6642, 0.0839, 0.8335], ["Be", 0.346, 0.7207, 0.7934], ["Ge", 0.2563, 0.788, 0.7358], ["O", 0.2657, 0.1264, 0.9622], ["O", 0.503, 0.5257, 0.9568], ["O", 0.9772, 0.6406, 0.701], ["Be", 0.6158, 0.5963, 0.8054], ["Ge", 0.6964, 0.1996, 0.6665], ["O", 0.9522, 0.0347, 0.8699], ["O", 0.2218, 0.5232, 0.7883], ["O", 0.1494, 0.8222, 0.651], ["O", 0.3667, 0.6681, 0.9634], ["O", 0.0304, 0.3827, 0.6955], ["Ge", 0.8618, 0.5942, 0.7885], ["Be", 0.4794, 0.0547, 0.8682], ["Be", 0.2315, 0.7238, 0.843], ["Ge", 0.8616, 0.8898, 0.6731], ["Ge", 0.0355, 0.42, 0.7796], ["O", 0.1259, 0.7536, 0.7594], ["O", 0.0675, 0.3324, 0.8759], ["O", 0.1554, 0.3657, 0.6481], ["Ge", 0.4887, 0.1967, 0.7933], ["O", 0.3104, 0.0636, 0.7991], ["O", 0.82, 0.7753, 0.7032], ["O", 0.2323, 0.443, 0.7374], ["Be", 0.1361, 0.7719, 0.7924], ["Ge", 0.0026, 0.6599, 0.6632], ["O", 0.9916, 0.7612, 0.8028], ["Be", 0.3322, 0.0535, 0.7046], ["Ge", 0.71, 0.3533, 0.8887], ["Be", 0.6673, 0.091, 0.7826], ["O", 0.2939, 0.5265, 0.9145], ["O", 0.9723, 0.6328, 0.9115], ["O", 0.5738, 0.034, 0.6531], ["O", 0.3572, 0.7232, 0.651], ["Be", 0.985, 0.6106, 0.8767], ["O", 0.6444, 0.2735, 0.9637], ["Be", 0.6757, 0.8763, 0.8995], ["Be", 0.8989, 0.3367, 0.7136], ["O", 0.2431, 0.2327, 0.8536], ["Be", 0.726, 0.1352, 0.8941], ["O", 0.6383, 0.8133, 0.8662], ["O", 0.3697, 0.5257, 0.6875], ["O", 0.5888, 0.1681, 0.8897], ["O", 0.121, 0.8165, 0.9585], ["O", 0.9445, 0.4963, 0.7973], ["O", 0.2638, 0.293, 0.7862], ["Ge", 0.4925, 0.8377, 0.9492], ["Be", 0.29, 0.3863, 0.6654], ["Ge", 0.2585, 0.2428, 0.9384], ["O", 0.512, 0.8021, 0.9128], ["O", 0.3875, 0.7793, 0.7591], ["O", 0.7788, 0.1707, 0.8592], ["O", 0.8079, 0.8369, 0.9139], ["O", 0.3488, 0.7053, 0.86], ["Ge", 0.8247, 0.6301, 0.7163], ["O", 0.5472, 0.5475, 0.838], ["Be", 0.861, 0.5716, 0.9384], ["O", 0.8601, 0.2423, 0.6485], ["O", 0.4701, 0.2735, 0.8261], ["O", 0.1193, 0.7264, 0.8627], ["Ge", 0.2853, 0.1156, 0.8356], ["O", 0.537, 0.9752, 0.8515], ["Be", 0.3176, 0.4141, 0.7134], ["O", 0.7457, 0.0343, 0.8048], ["O", 0.9326, 0.0464, 0.6948], ["O", 0.6198, 0.2986, 0.6505], ["Ge", 0.3782, 0.6862, 0.686], ["Ge", 0.1057, 0.1962, 0.877], ["Be", 0.1733, 0.981, 0.6602], ["O", 0.9756, 0.2972, 0.8178], ["O", 0.7158, 0.845, 0.6525], ["O", 0.7113, 0.459, 0.922], ["O", 0.2295, 0.6548, 0.7099], ["O", 0.9228, 0.4744, 0.9593], ["O", 0.6188, 0.158, 0.8056], ["O", 0.018, 0.52, 0.6489], ["Ge", 0.5576, 0.4772, 0.9241], ["Ge", 0.5545, 0.8853, 0.7398], ["O", 0.8553, 0.6626, 0.6501], ["Ge", 0.937, 0.3245, 0.8531], ["O", 0.0184, 0.9679, 0.6499], ["O", 0.8159, 0.2951, 0.911], ["O", 0.8228, 0.629, 0.7541], ["O", 0.2778, 0.7847, 0.9143], ["Be", 0.4506, 0.2587, 0.6622], ["O", 0.9169, 0.9684, 0.9607], ["O", 0.2314, 0.366, 0.9603], ["O", 0.1081, 0.9538, 0.8394], ["O", 0.8945, 0.4521, 0.8663], ["O", 0.0976, 0.9018, 0.8973], ["O", 0.8413, 0.7253, 0.8654], ["O", 0.6598, 0.8794, 0.9628], ["O", 0.1762, 0.0009, 0.6945], ["O", 0.2311, 0.2775, 0.6937], ["O", 0.6183, 0.0529, 0.7523], ["O", 0.7483, 0.2469, 0.7022], ["Be", 0.9992, 0.9022, 0.8134], ["O", 0.9893, 0.4354, 0.743], ["O", 0.4201, 0.3833, 0.649], ["O", 0.8388, 0.1712, 0.9626], ["O", 0.4475, 0.2125, 0.6988], ["O", 0.9984, 0.0428, 0.8002], ["O", 0.4978, 0.577, 0.7831], ["O", 0.6692, 0.8414, 0.7572], ["O", 0.5246, 0.8214, 0.7045], ["Be", 0.5906, 0.426, 0.8356], ["Ge", 0.7987, 0.2978, 0.9487], ["Ge", 0.3383, 0.4609, 0.7686], ["O", 0.4576, 0.9617, 0.9623], ["O", 0.4121, 0.3142, 0.9176], ["Be", 0.1231, 0.4789, 0.7208], ["Be", 0.9156, 0.1393, 0.8024], ["Ge", 0.6541, 0.659, 0.8648], ["Ge", 0.3418, 0.6809, 0.8974], ["Ge", 0.1074, 0.1104, 0.704], ["O", 0.3283, 0.0226, 0.8626], ["O", 0.5526, 0.2745, 0.76], ["O", 0.7432, 0.7623, 0.8099], ["O", 0.3579, 0.9493, 0.7205], ["Be", 0.8012, 0.0213, 0.9456], ["O", 0.741, 0.0271, 0.9135], ["Be", 0.0236, 0.3702, 0.6622], ["O", 0.3181, 0.1144, 0.6489], ["O", 0.5754, 0.6011, 0.8994], ["Ge", 0.5317, 0.3402, 0.7263]]}, "structure_after_r2scan": {"lattice_angstrom": [[9.567, 5.524, 0.0], [-9.567, 5.524, 0.0], [0.0, 0.0, 45.974]], "sites_fractional": [["Ga", 0.0026, 0.4988, 0.6082], ["Ga", 0.1703, 0.83, 0.6091], ["Ga", 0.0032, 0.9962, 0.6096], ["Ga", 0.1673, 0.3349, 0.6094], ["Ga", 0.3392, 0.6689, 0.6119], ["Ga", 0.3332, 0.1595, 0.6097], ["Ga", 0.4903, 0.4812, 0.6133], ["Ga", 0.674, 0.8332, 0.613], ["Ga", 0.5108, 0.0018, 0.6137], ["Ga", 0.6632, 0.3286, 0.6099], ["Ga", 0.834, 0.6631, 0.61], ["Ga", 0.8383, 0.1727, 0.6097], ["N", 0.1719, 0.6655, 0.5961], ["N", 0.3397, 0.9938, 0.5967], ["N", 0.1681, 0.1658, 0.5967], ["N", 0.3377, 0.5021, 0.5972], ["N", 0.5086, 0.8349, 0.5981], ["N", 0.4987, 0.3262, 0.5953], ["N", 0.6621, 0.6579, 0.599], ["N", 0.8382, 0.0025, 0.5975], ["N", 0.6698, 0.1665, 0.5959], ["N", 0.8321, 0.4953, 0.5964], ["N", 0.0018, 0.8297, 0.5953], ["N", 0.003, 0.3347, 0.5946], ["Ga", 0.1682, 0.6669, 0.5538], ["Ga", 0.3352, 0.9992, 0.5543], ["Ga", 0.167, 0.1667, 0.5541], ["Ga", 0.3348, 0.5012, 0.5546], ["Ga", 0.5016, 0.8344, 0.5552], ["Ga", 0.5, 0.333, 0.5537], ["Ga", 0.6649, 0.6649, 0.5554], ["Ga", 0.8336, 0.0003, 0.5545], ["Ga", 0.6663, 0.1663, 0.554], ["Ga", 0.8325, 0.499, 0.5539], ["Ga", 0.0002, 0.8327, 0.5535], ["Ga", 0.0002, 0.3333, 0.5531], ["N", 0.0, 0.5, 0.5399], ["N", 0.1667, 0.8333, 0.5399], ["N", 0.0, 0.0, 0.5399], ["N", 0.1667, 0.3333, 0.5399], ["N", 0.3333, 0.6667, 0.5399], ["N", 0.3333, 0.1667, 0.5399], ["N", 0.5, 0.5, 0.5399], ["N", 0.6667, 0.8333, 0.5399], ["N", 0.5, 0.0, 0.5399], ["N", 0.6667, 0.3333, 0.5399], ["N", 0.8333, 0.6667, 0.5399], ["N", 0.8333, 0.1667, 0.5399], ["Ga", 0.0, 0.5, 0.4973], ["Ga", 0.1667, 0.8333, 0.4973], ["Ga", 0.0, 0.0, 0.4973], ["Ga", 0.1667, 0.3333, 0.4973], ["Ga", 0.3333, 0.6667, 0.4973], ["Ga", 0.3333, 0.1667, 0.4973], ["Ga", 0.5, 0.5, 0.4973], ["Ga", 0.6667, 0.8333, 0.4973], ["Ga", 0.5, 0.0, 0.4973], ["Ga", 0.6667, 0.3333, 0.4973], ["Ga", 0.8333, 0.6667, 0.4973], ["Ga", 0.8333, 0.1667, 0.4973], ["N", 0.1667, 0.6667, 0.4834], ["N", 0.3333, 1.0, 0.4834], ["N", 0.1667, 0.1667, 0.4834], ["N", 0.3333, 0.5, 0.4834], ["N", 0.5, 0.8333, 0.4834], ["N", 0.5, 0.3333, 0.4834], ["N", 0.6667, 0.6667, 0.4834], ["N", 0.8333, 1.0, 0.4834], ["N", 0.6667, 0.1667, 0.4834], ["N", 0.8333, 0.5, 0.4834], ["N", 0.0, 0.8333, 0.4834], ["N", 1.0, 0.3333, 0.4834], ["Ga", 0.1667, 0.6667, 0.4408], ["Ga", 0.3333, 1.0, 0.4408], ["Ga", 0.1667, 0.1667, 0.4408], ["Ga", 0.3333, 0.5, 0.4408], ["Ga", 0.5, 0.8333, 0.4408], ["Ga", 0.5, 0.3333, 0.4408], ["Ga", 0.6667, 0.6667, 0.4408], ["Ga", 0.8333, 1.0, 0.4408], ["Ga", 0.6667, 0.1667, 0.4408], ["Ga", 0.8333, 0.5, 0.4408], ["Ga", 0.0, 0.8333, 0.4408], ["Ga", 1.0, 0.3333, 0.4408], ["N", 0.0, 0.5, 0.4269], ["N", 0.1667, 0.8333, 0.4269], ["N", 0.0, 0.0, 0.4269], ["N", 0.1667, 0.3333, 0.4269], ["N", 0.3333, 0.6667, 0.4269], ["N", 0.3333, 0.1667, 0.4269], ["N", 0.5, 0.5, 0.4269], ["N", 0.6667, 0.8333, 0.4269], ["N", 0.5, 0.0, 0.4269], ["N", 0.6667, 0.3333, 0.4269], ["N", 0.8333, 0.6667, 0.4269], ["N", 0.8333, 0.1667, 0.4269], ["Ga", 0.0, 0.5, 0.3843], ["Ga", 0.1667, 0.8333, 0.3843], ["Ga", 0.0, 0.0, 0.3843], ["Ga", 0.1667, 0.3333, 0.3843], ["Ga", 0.3333, 0.6667, 0.3843], ["Ga", 0.3333, 0.1667, 0.3843], ["Ga", 0.5, 0.5, 0.3843], ["Ga", 0.6667, 0.8333, 0.3843], ["Ga", 0.5, 0.0, 0.3843], ["Ga", 0.6667, 0.3333, 0.3843], ["Ga", 0.8333, 0.6667, 0.3843], ["Ga", 0.8333, 0.1667, 0.3843], ["N", 0.1667, 0.6667, 0.3704], ["N", 0.3333, 1.0, 0.3704], ["N", 0.1667, 0.1667, 0.3704], ["N", 0.3333, 0.5, 0.3704], ["N", 0.5, 0.8333, 0.3704], ["N", 0.5, 0.3333, 0.3704], ["N", 0.6667, 0.6667, 0.3704], ["N", 0.8333, 1.0, 0.3704], ["N", 0.6667, 0.1667, 0.3704], ["N", 0.8333, 0.5, 0.3704], ["N", 0.0, 0.8333, 0.3704], ["N", 1.0, 0.3333, 0.3704], ["H", 0.3333, 1.0, 0.3482], ["H", 0.1667, 0.1667, 0.3482], ["H", 0.3333, 0.5, 0.3482], ["H", 0.5, 0.8333, 0.3482], ["H", 0.6667, 0.6667, 0.3482], ["H", 0.6667, 0.1667, 0.3482], ["H", 0.8333, 0.5, 0.3482], ["H", 0.0, 0.8333, 0.3482], ["H", 1.0, 0.3333, 0.3482], ["Ga", 0.9914, 0.5018, 0.9988], ["Ga", 0.165, 0.8378, 0.9973], ["Ga", 0.9917, 0.9995, 0.9979], ["Ga", 0.1713, 0.3373, 0.9995], ["Ga", 0.3331, 0.6683, 0.0028], ["Ga", 0.3246, 0.1645, 0.9993], ["Ga", 0.5022, 0.5051, 0.9979], ["Ga", 0.6665, 0.8402, 0.0021], ["Ga", 0.4971, 0.0027, 0.0008], ["Ga", 0.6608, 0.3285, 0.0013], ["Ga", 0.8337, 0.6709, 0.9982], ["Ga", 0.8331, 0.1667, 0.0032], ["N", 0.162, 0.6676, 0.012], ["N", 0.3291, 0.0012, 0.0135], ["N", 0.158, 0.1662, 0.0134], ["N", 0.3362, 0.502, 0.0143], ["N", 0.4977, 0.8356, 0.0155], ["N", 0.4947, 0.3343, 0.0124], ["N", 0.6669, 0.6706, 0.0127], ["N", 0.8323, 0.0023, 0.0159], ["N", 0.6649, 0.1647, 0.0157], ["N", 0.8269, 0.5019, 0.0138], ["N", 0.9991, 0.8365, 0.0129], ["N", 0.0034, 0.3403, 0.0127], ["Ga", 0.1653, 0.6672, 0.0558], ["Ga", 0.3322, 0.9998, 0.0561], ["Ga", 0.1646, 0.166, 0.056], ["Ga", 0.3342, 0.4998, 0.0566], ["Ga", 0.5003, 0.8343, 0.0573], ["Ga", 0.4988, 0.3335, 0.0558], ["Ga", 0.6669, 0.6667, 0.0559], ["Ga", 0.834, 0.0001, 0.0574], ["Ga", 0.666, 0.1658, 0.0574], ["Ga", 0.8325, 0.5009, 0.0563], ["Ga", 1.0, 0.8341, 0.0555], ["Ga", 0.0016, 0.3352, 0.0561], ["N", 0.0, 0.5, 0.0704], ["N", 0.1667, 0.8333, 0.0704], ["N", 0.0, 0.0, 0.0704], ["N", 0.1667, 0.3333, 0.0704], ["N", 0.3333, 0.6667, 0.0704], ["N", 0.3333, 0.1667, 0.0704], ["N", 0.5, 0.5, 0.0704], ["N", 0.6667, 0.8333, 0.0704], ["N", 0.5, 0.0, 0.0704], ["N", 0.6667, 0.3333, 0.0704], ["N", 0.8333, 0.6667, 0.0704], ["N", 0.8333, 0.1667, 0.0704], ["Ga", 0.0, 0.5, 0.113], ["Ga", 0.1667, 0.8333, 0.113], ["Ga", 0.0, 0.0, 0.113], ["Ga", 0.1667, 0.3333, 0.113], ["Ga", 0.3333, 0.6667, 0.113], ["Ga", 0.3333, 0.1667, 0.113], ["Ga", 0.5, 0.5, 0.113], ["Ga", 0.6667, 0.8333, 0.113], ["Ga", 0.5, 0.0, 0.113], ["Ga", 0.6667, 0.3333, 0.113], ["Ga", 0.8333, 0.6667, 0.113], ["Ga", 0.8333, 0.1667, 0.113], ["N", 0.1667, 0.6667, 0.1269], ["N", 0.3333, 1.0, 0.1269], ["N", 0.1667, 0.1667, 0.1269], ["N", 0.3333, 0.5, 0.1269], ["N", 0.5, 0.8333, 0.1269], ["N", 0.5, 0.3333, 0.1269], ["N", 0.6667, 0.6667, 0.1269], ["N", 0.8333, 1.0, 0.1269], ["N", 0.6667, 0.1667, 0.1269], ["N", 0.8333, 0.5, 0.1269], ["N", 0.0, 0.8333, 0.1269], ["N", 1.0, 0.3333, 0.1269], ["Ga", 0.1667, 0.6667, 0.1695], ["Ga", 0.3333, 1.0, 0.1695], ["Ga", 0.1667, 0.1667, 0.1695], ["Ga", 0.3333, 0.5, 0.1695], ["Ga", 0.5, 0.8333, 0.1695], ["Ga", 0.5, 0.3333, 0.1695], ["Ga", 0.6667, 0.6667, 0.1695], ["Ga", 0.8333, 1.0, 0.1695], ["Ga", 0.6667, 0.1667, 0.1695], ["Ga", 0.8333, 0.5, 0.1695], ["Ga", 0.0, 0.8333, 0.1695], ["Ga", 1.0, 0.3333, 0.1695], ["N", 0.0, 0.5, 0.1834], ["N", 0.1667, 0.8333, 0.1834], ["N", 0.0, 0.0, 0.1834], ["N", 0.1667, 0.3333, 0.1834], ["N", 0.3333, 0.6667, 0.1834], ["N", 0.3333, 0.1667, 0.1834], ["N", 0.5, 0.5, 0.1834], ["N", 0.6667, 0.8333, 0.1834], ["N", 0.5, 0.0, 0.1834], ["N", 0.6667, 0.3333, 0.1834], ["N", 0.8333, 0.6667, 0.1834], ["N", 0.8333, 0.1667, 0.1834], ["Ga", 0.0, 0.5, 0.226], ["Ga", 0.1667, 0.8333, 0.226], ["Ga", 0.0, 0.0, 0.226], ["Ga", 0.1667, 0.3333, 0.226], ["Ga", 0.3333, 0.6667, 0.226], ["Ga", 0.3333, 0.1667, 0.226], ["Ga", 0.5, 0.5, 0.226], ["Ga", 0.6667, 0.8333, 0.226], ["Ga", 0.5, 0.0, 0.226], ["Ga", 0.6667, 0.3333, 0.226], ["Ga", 0.8333, 0.6667, 0.226], ["Ga", 0.8333, 0.1667, 0.226], ["N", 0.1667, 0.6667, 0.2399], ["N", 0.3333, 1.0, 0.2399], ["N", 0.1667, 0.1667, 0.2399], ["N", 0.3333, 0.5, 0.2399], ["N", 0.5, 0.8333, 0.2399], ["N", 0.5, 0.3333, 0.2399], ["N", 0.6667, 0.6667, 0.2399], ["N", 0.8333, 1.0, 0.2399], ["N", 0.6667, 0.1667, 0.2399], ["N", 0.8333, 0.5, 0.2399], ["N", 0.0, 0.8333, 0.2399], ["N", 1.0, 0.3333, 0.2399], ["H", 0.3333, 1.0, 0.2621], ["H", 0.1667, 0.1667, 0.2621], ["H", 0.3333, 0.5, 0.2621], ["H", 0.5, 0.8333, 0.2621], ["H", 0.6667, 0.6667, 0.2621], ["H", 0.6667, 0.1667, 0.2621], ["H", 0.8333, 0.5, 0.2621], ["H", 0.0, 0.8333, 0.2621], ["H", 1.0, 0.3333, 0.2621], ["Be", 0.858, 0.8272, 0.9451], ["O", 0.6939, 0.5022, 0.8056], ["O", 0.6819, 0.4656, 0.7077], ["Ge", 0.9374, 0.887, 0.885], ["O", 0.9806, 0.2161, 0.7703], ["O", 0.5021, 0.7991, 0.8112], ["O", 0.246, 0.7583, 0.8105], ["Ge", 0.1051, 0.1571, 0.7722], ["Be", 0.3375, 0.5274, 0.9461], ["Ge", 0.131, 0.7921, 0.9219], ["O", 0.1268, 0.1757, 0.9131], ["Ge", 0.6615, 0.84, 0.7937], ["O", 0.4267, 0.4056, 0.7357], ["Be", 0.1744, 0.8938, 0.8631], ["O", 0.1219, 0.0805, 0.7417], ["O", 0.6572, 0.4391, 0.8667], ["O", 0.8364, 0.6824, 0.9572], ["Be", 0.5157, 0.8286, 0.8465], ["Be", 0.6714, 0.0885, 0.8331], ["Be", 0.3623, 0.7499, 0.7934], ["Ge", 0.2525, 0.7835, 0.7352], ["O", 0.2732, 0.133, 0.9612], ["O", 0.5069, 0.527, 0.9565], ["O", 0.9784, 0.642, 0.7012], ["Be", 0.6074, 0.5912, 0.8051], ["Ge", 0.6944, 0.196, 0.6662], ["O", 0.9619, 0.0399, 0.8686], ["O", 0.206, 0.5053, 0.7887], ["O", 0.1506, 0.8211, 0.6507], ["O", 0.3699, 0.6705, 0.9628], ["O", 0.0274, 0.378, 0.6955], ["Ge", 0.8578, 0.5946, 0.7884], ["Be", 0.4866, 0.0581, 0.8687], ["Be", 0.2361, 0.7254, 0.8426], ["Ge", 0.8632, 0.8896, 0.673], ["Ge", 0.0246, 0.4097, 0.7796], ["O", 0.1236, 0.7509, 0.759], ["O", 0.0803, 0.339, 0.8721], ["O", 0.1543, 0.3627, 0.6481], ["Ge", 0.4999, 0.2022, 0.7931], ["O", 0.3231, 0.0664, 0.7988], ["O", 0.8188, 0.7732, 0.7026], ["O", 0.2316, 0.4394, 0.7371], ["Be", 0.1309, 0.7628, 0.792], ["Ge", 0.0039, 0.6594, 0.6634], ["O", 0.9906, 0.7604, 0.8025], ["Be", 0.3338, 0.0512, 0.7044], ["Ge", 0.7173, 0.3576, 0.8887], ["Be", 0.6735, 0.092, 0.7821], ["O", 0.2986, 0.5299, 0.9138], ["O", 0.9773, 0.6367, 0.9111], ["O", 0.5727, 0.0313, 0.6524], ["O", 0.3553, 0.7168, 0.6508], ["Be", 0.9932, 0.6122, 0.8766], ["O", 0.6504, 0.2767, 0.9631], ["Be", 0.6807, 0.8798, 0.8989], ["Be", 0.895, 0.3284, 0.7134], ["O", 0.2534, 0.2348, 0.853], ["Be", 0.734, 0.1398, 0.8937], ["O", 0.6431, 0.8179, 0.8656], ["O", 0.3699, 0.5224, 0.6875], ["O", 0.5969, 0.1728, 0.8896], ["O", 0.127, 0.8215, 0.9582], ["O", 0.9455, 0.5013, 0.7964], ["O", 0.2633, 0.287, 0.786], ["Ge", 0.4967, 0.8403, 0.9488], ["Be", 0.289, 0.3833, 0.6655], ["Ge", 0.2634, 0.2484, 0.9376], ["O", 0.5165, 0.8065, 0.9123], ["O", 0.3863, 0.7788, 0.7589], ["O", 0.786, 0.1729, 0.8591], ["O", 0.8161, 0.8424, 0.9133], ["O", 0.355, 0.7099, 0.8595], ["Ge", 0.8245, 0.6294, 0.7162], ["O", 0.5477, 0.5463, 0.8386], ["Be", 0.866, 0.576, 0.938], ["O", 0.8587, 0.2414, 0.6481], ["O", 0.479, 0.2747, 0.8263], ["O", 0.1255, 0.729, 0.8624], ["Ge", 0.2956, 0.1171, 0.8352], ["O", 0.5442, 0.9809, 0.8512], ["Be", 0.3198, 0.4115, 0.7138], ["O", 0.7478, 0.0304, 0.8039], ["O", 0.9355, 0.0459, 0.6947], ["O", 0.6189, 0.2959, 0.6502], ["Ge", 0.3754, 0.6811, 0.686], ["Ge", 0.1156, 0.2016, 0.8757], ["Be", 0.1743, 0.9794, 0.6599], ["O", 0.9631, 0.2912, 0.8158], ["O", 0.7191, 0.8477, 0.6521], ["O", 0.7166, 0.4628, 0.9218], ["O", 0.2263, 0.6492, 0.7097], ["O", 0.9293, 0.4783, 0.9589], ["O", 0.6312, 0.1643, 0.8052], ["O", 0.0182, 0.5189, 0.6489], ["Ge", 0.5632, 0.482, 0.9237], ["Ge", 0.5524, 0.8838, 0.7391], ["O", 0.8573, 0.6618, 0.6498], ["Ge", 0.9417, 0.3269, 0.8517], ["O", 0.0194, 0.9665, 0.6496], ["O", 0.8245, 0.3002, 0.9108], ["O", 0.8195, 0.6302, 0.754], ["O", 0.282, 0.7876, 0.9139], ["Be", 0.4498, 0.2571, 0.662], ["O", 0.9215, 0.9718, 0.9602], ["O", 0.2334, 0.3695, 0.9597], ["O", 0.1186, 0.956, 0.8387], ["O", 0.9038, 0.4556, 0.8658], ["O", 0.1036, 0.9055, 0.8968], ["O", 0.8467, 0.7335, 0.864], ["O", 0.6637, 0.8804, 0.9622], ["O", 0.1779, 0.9985, 0.6942], ["O", 0.2321, 0.2751, 0.6938], ["O", 0.6168, 0.05, 0.7525], ["O", 0.745, 0.2393, 0.702], ["Be", 0.0082, 0.9042, 0.8134], ["O", 0.9814, 0.4249, 0.7429], ["O", 0.419, 0.3812, 0.6486], ["O", 0.8432, 0.1734, 0.9622], ["O", 0.449, 0.21, 0.6987], ["O", 0.9991, 0.0369, 0.8001], ["O", 0.4891, 0.5736, 0.7836], ["O", 0.6662, 0.8366, 0.756], ["O", 0.5223, 0.8172, 0.7041], ["Be", 0.5954, 0.4282, 0.8358], ["Ge", 0.8057, 0.3018, 0.9484], ["Ge", 0.3273, 0.4571, 0.7701], ["O", 0.4639, 0.9661, 0.9616], ["O", 0.4158, 0.3214, 0.9162], ["Be", 0.1186, 0.4714, 0.7211], ["Be", 0.9146, 0.1314, 0.8011], ["Ge", 0.6594, 0.6641, 0.864], ["Ge", 0.3463, 0.6846, 0.8969], ["Ge", 0.1098, 0.108, 0.7042], ["O", 0.3358, 0.0242, 0.8628], ["O", 0.561, 0.2752, 0.7594], ["O", 0.7364, 0.7543, 0.8091], ["O", 0.3576, 0.9434, 0.7195], ["Be", 0.8062, 0.0242, 0.9452], ["O", 0.747, 0.0305, 0.913], ["Be", 0.0225, 0.3677, 0.6622], ["O", 0.318, 0.1126, 0.6486], ["O", 0.5843, 0.6075, 0.8992], ["Ge", 0.5335, 0.3397, 0.7261]]}, "definitions": "The barrier for holes is the channel's valence edge less the insulator's, and that for electrons is the insulator's conduction edge less the channel's. By our own rule, the glass's valence edge passes over one filled level for every 20 anions, which in oxides usually puts it 0.2 to 0.7 eV under the highest, and with nitrogen can put it further. Its conduction edge passes over up to as many empty levels that are spread over fewer than ten atoms.", "run_times": ["r²SCAN and HSE06 on the channel's crystal (4 atoms): 11 s on 16 vCPUs (Intel Xeon).", "melt, quench and vibrations of the glass with PET-MAD, 6 runs (125 atoms): 2,132 to 2,856 s each on 4 vCPUs (AMD EPYC).", "r²SCAN relaxation of the glass in the DFT code, 6 runs (125 atoms): 240 to 621 s each on 16 vCPUs (Intel Xeon).", "levels of the glass in the DFT code, once with HSE06 and twice with dielectric-dependent PBE0, 6 runs (125 atoms): 459 to 2,367 s each on 16 vCPUs (Intel Xeon).", "melt and quench of the insulator on the channel with PET-MAD, 10 runs (312 atoms): 1,367 to 1,935 s each on 16 vCPUs (AMD EPYC).", "r²SCAN relaxation of the stack in the DFT code, 10 runs (402 atoms): 409 to 1,261 s each on 16 vCPUs (Intel Xeon)."]}